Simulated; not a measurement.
{"formula": "Nb3Si2", "space_group": "P4/mbm", "property": "dilute substitutional solute", "of": {"solute": "B", "on_the_site_of": "Si"}, "method": {"name": "r²SCAN supercell, relaxed in a fixed cell and corrected for its strain", "program": "dft", "known_error": "In pure non-magnetic metals, plain r²SCAN missed 22 measured heats of solution by 0.13 eV on average and up to 0.5, 32 changes of volume by 0.6 Å³ and up to 3.8, with transition metals' the worst, and 18 bindings with a vacancy by 0.07 eV and up to 0.2, and all three heats at saturation were 0.3 to 0.7 eV too high; no compound was checked."}, "notes": ["One atom of B took the place of one of Si in a supercell of 60 atoms that repeats every 9.5 Å, and the atoms were relaxed in the fixed cell."], "values": {"replaces": "Si", "heat_of_solution_from_its_element_eV": 0.13, "chemical_potential_of_the_replaced_atom_for_that_heat_from_its_element_eV": -0.3, "heat_of_solution_at_saturation_eV": 1.04, "change_of_volume_Å3_per_solute_atom": -7.4}, "structure": {"cell": {"a": 6.732, "c": 3.502}, "sites": [["Nb", "2a", 0, 0, 0], ["Nb", "4h", 0.1718, 0.6718, 0.5], ["Si", "4g", 0.3729, 0.8729, 0]], "relaxed_in": "r²SCAN", "starting_structure": "a calculated one from the Materials Project"}, "ground_state": {"method": "r²SCAN", "program": "dft", "energy_above_hull_meV_per_atom": 16, "magnetic_order": "none"}, "notes_on_the_results": {"notes": ["Its heat of solution on Si is 0.13 eV, counted from α-rhombohedral B (space group R-3m). That is for the growth of the host that favours the solute most, with a chemical potential, counted from the element at 0 K, of −0.30 eV for Si, in equilibrium with solid NbSi₂ from the Materials Project and solid Nb₅Si₃ from the Materials Project. At saturation the heat on Si is 1.04 eV, with chemical potentials, counted from the elements at 0 K, of −0.91 eV for B and −0.30 eV for Si, in equilibrium with solid NbSi₂ from the Materials Project, solid Nb₅Si₃ from the Materials Project and solid Nb₁₀Si₆B (structure by analogy). That heat depends on how stable solid Nb₁₀Si₆B really is, for which only a predicted structure was used. The higher the heat at saturation, the less dissolves there. The other elements' sites weren't calculated, and may be cheaper.", "Relaxing moves the nearest atoms: 1 Si by 0.11 Å inwards; 8 Nb by 0.07 Å inwards on average. The B ends 0.02 Å off the site, and as nearest neighbours has 1 Si at 2.29 Å and 8 Nb at 2.52 to 2.61 Å. By the cell's stress and the host's bulk modulus, each atom of B would shrink the crystal by 7.4 Å³, or 47% of a mean atom's volume. For the fixed cell's strain, 0.02 eV has been taken off its energy there. This state has no moments, and no run started with one on the solute.", "No site between the atoms was calculated, and B usually prefers one in a metal. The cell was relaxed again after the B had been pushed 0.3 Å off its place, so that no symmetry could hold it. That gained no more than 0.02 eV. A lower form may still have been missed. Zero-point motion and the entropy of vibrations are left out."]}, "run_times": {"this_property": ["Choice of a supercell: 3 s on 16 vCPUs (AMD EPYC).", "r²SCAN single point (10 atoms, 900 k-points): 17 s on 4 vCPUs (AMD EPYC).", "r²SCAN single point, 2 runs (10 atoms, 900 k-points): 18 to 19 s each on 4 vCPUs (AMD EPYC).", "r²SCAN single point, 2 runs (60 atoms): 52 s (3×3×3 k-mesh, spin-polarised) and 1.8 min (150 k-points) on 16 vCPUs.", "r²SCAN relaxation in a fixed cell, 3 runs (60 atoms, 3×3×3 k-mesh): from 32 s (4 steps) to 66 s (5 steps) on 16 vCPUs (AMD EPYC), summing to 2.4 min.", "Together these used 85 vCPU-minutes.", "Its runs, timed or not, include those on the perfect crystal, but not any shared ones behind its elements' energies and its competing phases."]}}